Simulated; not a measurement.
{"formula": "Sc8PTe4S3", "space_group": "R-3m", "property": "Bader charges", "method": {"name": "r²SCAN, with Bader's analysis of the density", "program": "our DFT code", "known_error": "In our tests on over 100 crystals, our DFT code's and VASP's mean charges of an element differed by 0.01 e in the median, and by about 0.3 e at most, in perchlorates, where our DFT code's match a calculation with all the electrons."}, "notes": ["A Bader charge is not an oxidation state: in a salt it's usually smaller, and in an alloy it also counts how the atoms share the space.", "Our own script averages the atoms' charges, and gives any maximum of the density on a bond between two like atoms of a non-metal or metalloid to those atoms.", "Electrons between the atoms, as in an electride, count as an atom's unless the density has a maximum there.", "The values leave out spin–orbit coupling."], "structure": {"cell": {"a": 7.753, "c": 19.781}, "sites": [["Sc", "6c", 0, 0, 0.2668], ["Sc", "18h", 0.1648, 0.8352, 0.0668], ["P", "3a", 0, 0, 0], ["Te", "3b", 0, 0, 0.5], ["Te", "9d", 0.5, 0, 0.5], ["S", "9e", 0.5, 0, 0]], "relaxed_in": "r²SCAN", "starting_structure": "a calculated one from the Alexandria database"}, "values": {"mean_charges_e": {"Sc": 1.58, "P": -2.13, "Te": -1.32, "S": -1.74}, "mean_basin_volumes_Å3": {"Sc": 11.6, "P": 28.4, "Te": 35.9, "S": 26.2}}, "ground_state": {"method": "r²SCAN", "program": "our DFT code", "energy_above_hull_meV_per_atom": 42, "magnetic_order": "none"}, "run_times": {"this_property": ["Our DFT code, r²SCAN single point with Bader charges (16 atoms, 9×9×9 k-mesh): 34 s on 16 vCPUs (Intel Xeon)."]}}